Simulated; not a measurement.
{"subject": "Diffusion of one Co adatom on Ru(0001)", "series": ["Adatoms on Ru(0001), in which the adatom changes", "Co adatoms on metals' close-packed faces, in which the substrate's metal changes"], "substrate": "The cell has Ru₆₄ and one adatom, in 10.79 × 10.79 Å at 60°, and is 21.9 Å high. It was cut from the hcp crystal (a = 2.697 Å in r²SCAN+rVV10, and r²SCAN+rVV10's c/a of 1.577), with close-packed rows along x, and its lowest 32 atoms are held. The clean slab was relaxed in each semilocal method, also from one random shake, which found nothing lower by over 0.02 eV. No other reconstruction was tried, whatever the real face does.", "method": {"r²SCAN+rVV10": "Plane-wave PAW in the DFT code, with a cutoff of 510 eV (the middle of a smooth one), 3 × 3 k-points centred on Γ, Gaussian smearing of 0.15 eV extrapolated to zero, and a dipole correction. Spin is collinear, with a free moment. Each site and saddle is converged to 0.03 eV/Å on DFT's own forces, and each saddle's DFT curvature along its path is negative or nearly zero, unless a doubt says otherwise. Forces had an SCF tolerance of 1e-6 eV an atom, which is looser than the default. Each energy had the default, and the program's search for lower electronic states.", "PBEsol": "Converged in the same way at its own lattice constant (-0.2%), with a cutoff of 420 eV. Its points began at r²SCAN+rVV10's, and it had no search of its own for other sites or paths.", "RPBE": "Converged in the same way at its own lattice constant (+1.4%), with a cutoff of 420 eV. Its points began at r²SCAN+rVV10's, and it had no search of its own for other sites or paths.", "search": "The learned potential PET-OMat-S v1.0.0, corrected to this case's 13 r²SCAN+rVV10 points, proposed the structures. From 6 unlike places it found 2 sites and traced 2 paths between sites, and 4 exchanges with one surface atom, of which DFT followed the lowest if it came within about 0.6 eV of the hops. Every energy here is DFT's, but which sites a saddle joins, and the stability of each point in other directions, rest on that corrected potential. An exchange that DFT didn't follow can still end far below the adatom's lowest site.", "left_out": "The energies have no zero-point or thermal part, and no spin–orbit coupling. The cell is neutral, and the surface has no defects but those named."}, "known_errors": ["Against 87 measured barriers on flat faces, mostly of metals, r²SCAN+rVV10's median error is 26% (0.08 eV), more often too high than too low, which misses our mark of 20%. Between cases that share an adatom or a substrate and differ by over 0.1 eV, it has the right order in 169 of 186 pairs, with a mean error of 47% of the mean difference. The measurements have errors too, and those of different laboratories sometimes differ severalfold. On the 67 that all three have, the median errors are 25% in r²SCAN+rVV10, 26% in PBEsol and 19% in RPBE.", "Against 26 measured adsorption energies of metal atoms, nearly all on metals, r²SCAN+rVV10's median error is 26% (0.53 eV; always guessing the measured median gives 15%), and it binds too strongly in 21. That misses our mark of 10%.", "A harder search from other starts, begun on another potential, was made for 24 random cases of this sort. It changed none of 31 barriers by over 0.03 eV, and 2 more had a value in only one of the searches. Rearranged structures are only met by chance, and it met one over 0.1 eV below the usual search's lowest in 1 of those cases. In one its lowest site was 1.6 eV (20%) higher.", "In 15 random cases on flat metals, two more layers with a finer k-mesh and more vacuum changed barriers by a mean of 0.01 eV (2% of their mean size) and at most 0.03 eV, and adsorption energies by a mean of 0.04 eV (1% or less of their mean size) and at most 0.14 eV. In 1 case the larger cell gave no barrier. In one more the two cells' lowest sites were unlike structures, 2.8 eV apart.", "In 11 random cases on flat metals, a wider cell changed barriers by a mean of 0.01 eV (3% of their mean size) and at most 0.07 eV, and adsorption energies by a mean of 0.04 eV (1% of their mean size) and at most 0.11 eV. In one more the two cells' lowest sites were unlike structures, 1.1 eV apart."], "meanings": "An adsorption energy is from the clean slab and the free atom, and is negative where the atom binds. A barrier for hopping is the highest saddle on the lowest route that was found from the adatom's lowest site to a copy of it, less that site's energy. A structure counts as rearranged, and not as a site, if an atom of the slab has left its place, or if the adatom lies over 2 Å below where it would touch the slab from above (by covalent radii).", "energies_eV": {"barrier for hopping, in the easiest direction": {"r²SCAN+rVV10": 0.19, "PBEsol": 0.319, "RPBE": 0.25}, "adsorption energy": {"r²SCAN+rVV10": -4.026, "PBEsol": -4.791, "RPBE": -3.54}}, "agreement_between_methods": ["The barrier for hopping spans 0.129 eV among these 3 methods, or 51% of their mean size.", "The adsorption energy spans 1.251 eV among these 3 methods, or 30% of their mean size.", "They agree on the sign of each energy that more than one of them gives."], "rates_per_second": {"about": "At 25, 100, 250 and 400 °C, for crossing one copy of that saddle from the site that its barrier counts from, by transition-state theory with no tunnelling or recrossing. Every method takes r²SCAN+rVV10's prefactors, which treat the adatom alone, on a held slab, as a quantum harmonic oscillator. The prefactors haven't been checked against measurements, and an error of 0.1 eV in a barrier changes a rate 49-fold at 25 °C and 5.6-fold at 400 °C.", "hopping, in the easiest direction": {"prefactor": "2.8e12, 2.8e12, 2.8e12, 2.8e12 (from vibrations of 3.2, 3.2 and 5.7 THz at the site, and 3.6 and 5.9 THz across the saddle)", "r²SCAN+rVV10": "1.7e9, 7.6e9, 4.1e10, 1.0e11", "PBEsol": "1.1e7, 1.4e8, 2.3e9, 1.1e10", "RPBE": "1.7e8, 1.2e9, 1.1e10, 3.7e10", "fastest_over_slowest": "1.5e2, 55, 17, 9.2"}}, "routes_in_r²SCAN+rVV10": {"barrier for hopping, in the easiest direction": "Routes of this height span the whole plane. On the corrected potential one of them has 2 moves, of 1.6 and 1.6 Å, and advances by (2.7, 0.0) Å."}, "sites_and_saddles_in_r²SCAN+rVV10": {"lowest site": {"place": "an hcp hollow (above an atom of the second layer)", "nearest_neighbours_A": "3 Ru at 2.42", "height_over_the_clean_slab's_outermost_atom_A": 1.8, "most_displaced_atom_of_the_slab": "Ru, by 0.10 Å", "adatom's_Bader_charge_e": 0.22, "adatom's_Hirshfeld_moment_muB": 2.22, "cell's_moment_muB": 3.21, "change_in_the_work_function_eV": -0.4, "atoms_around_the_adatom_A": "Co 0.00 0.00 0.00; Ru 1.42 -0.82 -1.77; Ru 0.00 1.65 -1.77; Ru -1.43 -0.82 -1.77; Ru 2.69 1.56 -1.79; Ru 0.00 -3.11 -1.79; Ru -2.70 1.56 -1.79; Ru 0.00 0.00 -3.85"}, "saddle of the hop": {"energy_over_the_lowest_site_eV": 0.19, "place": "a bridge", "nearest_neighbours_A": "2 Ru at 2.39", "height_over_the_clean_slab's_outermost_atom_A": 1.91, "most_displaced_atom_of_the_slab": "Ru, by 0.08 Å", "adatom's_Bader_charge_e": 0.24, "adatom's_Hirshfeld_moment_muB": 2.22, "cell's_moment_muB": 2.38, "change_in_the_work_function_eV": -0.46, "adatom's_rough_share_of_the_motion_along_the_path": 0.97, "atoms_around_the_adatom_A": "Co 0.00 0.00 0.00; Ru 0.80 1.18 -1.91; Ru -0.62 -1.29 -1.91; Ru -1.90 1.09 -1.87; Ru 2.10 -1.22 -1.88; Ru -0.58 3.44 -1.91; Ru -3.27 -1.23 -1.91; Ru 0.78 -0.45 -3.98; Ru 3.48 1.11 -1.91; Ru 0.78 -3.57 -1.91"}, "other site 1": {"energy_over_the_lowest_site_eV": 0.134, "place": "an fcc hollow (above no atom of the second layer)", "nearest_neighbours_A": "3 Ru at 2.47", "height_over_the_clean_slab's_outermost_atom_A": 1.91, "most_displaced_atom_of_the_slab": "Ru, by 0.04 Å", "adatom's_Bader_charge_e": 0.24, "adatom's_Hirshfeld_moment_muB": 2.18, "cell's_moment_muB": 2.21, "change_in_the_work_function_eV": -0.46, "atoms_around_the_adatom_A": "Co 0.00 0.00 0.00; Ru 1.37 0.80 -1.89; Ru -0.01 -1.59 -1.89; Ru -1.38 0.80 -1.89; Ru 2.69 -1.55 -1.90; Ru 0.00 3.11 -1.90; Ru -2.70 -1.55 -1.90"}}, "clean_surface": {"work_function_eV": {"r²SCAN+rVV10": 5.15, "PBEsol": 5.18, "RPBE": 4.85}, "top_layer's_d_band_centre_from_the_Fermi_level_eV": {"r²SCAN+rVV10": {"Ru": -1.57}}}, "free_atom": {"moment_muB": {"r²SCAN+rVV10": 3.0, "PBEsol": 3.0, "RPBE": 3.0}}, "run_times": ["r²SCAN+rVV10 relaxation of a bulk metal in the DFT code (2 atoms): 12 s on 8 vCPUs (AMD EPYC).", "r²SCAN+rVV10 relaxation of a clean slab (64 atoms): 898 s on 16 vCPUs (AMD EPYC).", "search for sites and paths on the learned potential PET-OMat-S v1.0.0 (65 atoms): 112 s on 8 vCPUs (AMD EPYC).", "r²SCAN+rVV10 single points that steer the search in the DFT code, 2 runs (65 atoms): 266 to 365 s each on 16 vCPUs (AMD EPYC).", "search for sites and paths on the learned potential PET-OMat-S v1.0.0, corrected to the DFT points so far, 5 runs (65 atoms): 50 to 141 s each on 8 vCPUs (AMD EPYC, Intel Xeon).", "r²SCAN+rVV10 points that settle a minimum, and its search for lower states, in the DFT code, 2 runs (65 atoms): 492 to 1,076 s each on 16 vCPUs (AMD EPYC).", "r²SCAN+rVV10 points that settle a saddle, and its search for lower states, in the DFT code (65 atoms): 1,272 s on 16 vCPUs (AMD EPYC).", "r²SCAN+rVV10 single point of a clean slab, with the search for lower states, in the DFT code (64 atoms): 890 s on 16 vCPUs (AMD EPYC).", "r²SCAN+rVV10 states of a free atom in the DFT code (1 atoms): 152 s on 8 vCPUs (AMD EPYC).", "r²SCAN+rVV10 single points for the adatom's vibrations in the DFT code, 2 runs (65 atoms): 606 to 1,035 s each on 16 vCPUs (AMD EPYC).", "PBEsol relaxation of a bulk metal in the DFT code (2 atoms): 8 s on 8 vCPUs (AMD EPYC).", "PBEsol relaxation of a clean slab, 2 runs (64 atoms): 13 to 207 s each on 16 vCPUs (AMD EPYC).", "PBEsol single point of a clean slab, with the search for lower states, in the DFT code (64 atoms): 151 s on 16 vCPUs (AMD EPYC).", "PBEsol states of a free atom in the DFT code (1 atoms): 26 s on 8 vCPUs (AMD EPYC).", "PBEsol points that settle a minimum, and its search for lower states, in the DFT code, 2 runs (65 atoms): 151 to 173 s each on 16 vCPUs (AMD EPYC).", "PBEsol points that settle a saddle, and its search for lower states, in the DFT code (65 atoms): 211 s on 16 vCPUs (AMD EPYC).", "RPBE relaxation of a bulk metal in the DFT code (2 atoms): 8 s on 8 vCPUs (AMD EPYC).", "RPBE relaxation of a clean slab, 2 runs (64 atoms): 14 to 187 s each on 16 vCPUs (AMD EPYC).", "RPBE single point of a clean slab, with the search for lower states, in the DFT code (64 atoms): 196 s on 16 vCPUs (AMD EPYC).", "RPBE states of a free atom in the DFT code (1 atoms): 30 s on 8 vCPUs (AMD EPYC).", "RPBE points that settle a minimum, and its search for lower states, in the DFT code, 2 runs (65 atoms): 266 to 281 s each on 16 vCPUs (AMD EPYC).", "RPBE points that settle a saddle, and its search for lower states, in the DFT code (65 atoms): 317 s on 16 vCPUs (AMD EPYC)."]}